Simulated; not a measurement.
{"formula": "Y3NiAlS7", "space_group": "P6_3", "property": "shifts of the vibrations at Γ with pressure", "method": {"name": "harmonic modes at Γ, from force constants by displacements in r²SCAN, in cells with 2% less and more volume, with the shape and atoms relaxed, in the same magnetic order", "program": "The DFT code, with our own scripts for the modes and their slopes", "known_error": "We haven't tested a magnet's slopes against measurement, but in 14 insulators without moments, half of 62 measured slopes, all under 10 cm⁻¹ per GPa, were met within 0.4."}, "notes": ["A Grüneisen parameter is −d ln ν/d ln V, and a slope is that times the frequency over the bulk modulus, both at zero pressure and 0 K.", "In our tests, two codes' Grüneisen parameters differed by up to 0.15 for lines above 170 cm⁻¹, and mostly by up to 0.4 for those from 90 to 150, and none under 90 was compared. For a line near 90 cm⁻¹ that pressure softens fast, they were −5.9 and −4.4.", "Polar modes are taken at their transverse frequencies.", "The remaining notes are on the crystal's structure and ground state.", "r²SCAN can choose the wrong magnetic order, or give one to a crystal that really has none."], "caution": "The crystal's structure or ground state is in some doubt; see the notes after the results.", "structure": {"cell": {"a": 9.578, "c": 6.148}, "sites": [["Y", "6c", 0.1545, 0.3769, 0], ["Ni", "2a", 0, 0, 0.3337], ["Al", "2b", "1/3", "2/3", 0.4258], ["S", "2b", "1/3", "2/3", 0.7883], ["S", "6c", 0.0907, 0.5694, 0.2717], ["S", "6c", 0.1003, 0.2314, 0.5945]], "relaxed_in": "r²SCAN", "starting_structure": "a calculated one from the Materials Project"}, "values": {"highest_mode_slope_cm-1_per_GPa": 6.7, "highest_mode_gruneisen_parameter": 0.93, "least_gruneisen_parameter_of_modes_from_50_cm-1": -1.1, "modes": [{"frequency_cm-1": 62, "symmetry": "A", "allowed_in": "Raman and infrared", "gruneisen_parameter": -1.1, "slope_cm-1_per_GPa": -1.0, "kinetic_energy_and_motion": "Y 81%, S 18%"}, {"frequency_cm-1": 89, "symmetry": "E2", "allowed_in": "Raman", "gruneisen_parameter": 0.7, "slope_cm-1_per_GPa": 1.0, "kinetic_energy_and_motion": "Y 77%, S 22%"}, {"frequency_cm-1": 92, "symmetry": "B", "allowed_in": "neither Raman nor infrared", "gruneisen_parameter": 0.8, "slope_cm-1_per_GPa": 1.1, "kinetic_energy_and_motion": "Y 90%"}, {"frequency_cm-1": 101, "symmetry": "A", "allowed_in": "Raman and infrared", "gruneisen_parameter": 1.6, "slope_cm-1_per_GPa": 2.4, "kinetic_energy_and_motion": "Ni 61%, S 25%"}, {"frequency_cm-1": 103, "symmetry": "E1", "allowed_in": "Raman and infrared", "gruneisen_parameter": 0.6, "slope_cm-1_per_GPa": 0.9, "kinetic_energy_and_motion": "Y 86%"}, {"frequency_cm-1": 112, "symmetry": "E2", "allowed_in": "Raman", "gruneisen_parameter": 0.3, "slope_cm-1_per_GPa": 0.5, "kinetic_energy_and_motion": "Y 70%, S 21%"}, {"frequency_cm-1": 113, "symmetry": "B", "allowed_in": "neither Raman nor infrared", "gruneisen_parameter": 1.1, "slope_cm-1_per_GPa": 1.9, "kinetic_energy_and_motion": "Y 63%, S 22%"}, {"frequency_cm-1": 114, "symmetry": "E1", "allowed_in": "Raman and infrared", "gruneisen_parameter": 1.4, "slope_cm-1_per_GPa": 2.4, "kinetic_energy_and_motion": "Y 46%, Ni 38%, S 16%"}, {"frequency_cm-1": 122, "symmetry": "E2", "allowed_in": "Raman", "gruneisen_parameter": 1.1, "slope_cm-1_per_GPa": 2.0, "kinetic_energy_and_motion": "Y 75%, S 20%"}, {"frequency_cm-1": 132, "symmetry": "E1", "allowed_in": "Raman and infrared", "gruneisen_parameter": 1.1, "slope_cm-1_per_GPa": 2.1, "kinetic_energy_and_motion": "S 39%, Y 35%"}, {"frequency_cm-1": 142, "symmetry": "E2", "allowed_in": "Raman", "gruneisen_parameter": 1.2, "slope_cm-1_per_GPa": 2.5, "kinetic_energy_and_motion": "Ni 69%, S 24%"}, {"frequency_cm-1": 155, "symmetry": "B", "allowed_in": "neither Raman nor infrared", "gruneisen_parameter": 0.9, "slope_cm-1_per_GPa": 2.1, "kinetic_energy_and_motion": "Ni 58%, Y 25%, S 16%"}, {"frequency_cm-1": 156, "symmetry": "E2", "allowed_in": "Raman", "gruneisen_parameter": 0.7, "slope_cm-1_per_GPa": 1.5, "kinetic_energy_and_motion": "S 49%, Al 28%, Y 20%"}, {"frequency_cm-1": 161, "symmetry": "E1", "allowed_in": "Raman and infrared", "gruneisen_parameter": 0.8, "slope_cm-1_per_GPa": 2.0, "kinetic_energy_and_motion": "S 43%, Y 42%"}, {"frequency_cm-1": 168, "symmetry": "B", "allowed_in": "neither Raman nor infrared", "gruneisen_parameter": 1.3, "slope_cm-1_per_GPa": 3.2, "kinetic_energy_and_motion": "Y 53%, S 32%"}, {"frequency_cm-1": 170, "symmetry": "A", "allowed_in": "Raman and infrared", "gruneisen_parameter": 2.01, "slope_cm-1_per_GPa": 5.1, "kinetic_energy_and_motion": "S 76%"}, {"frequency_cm-1": 179, "symmetry": "B", "allowed_in": "neither Raman nor infrared", "gruneisen_parameter": 1.4, "slope_cm-1_per_GPa": 3.7, "kinetic_energy_and_motion": "S 77%, Y 20%"}, {"frequency_cm-1": 189, "symmetry": "A", "allowed_in": "Raman and infrared", "gruneisen_parameter": 1.94, "slope_cm-1_per_GPa": 5.4, "kinetic_energy_and_motion": "Y 46%, S 45%"}, {"frequency_cm-1": 194, "symmetry": "A", "allowed_in": "Raman and infrared", "gruneisen_parameter": 1.46, "slope_cm-1_per_GPa": 4.2, "kinetic_energy_and_motion": "S 66%, Y 25%"}, {"frequency_cm-1": 198, "symmetry": "E2", "allowed_in": "Raman", "gruneisen_parameter": 0.72, "slope_cm-1_per_GPa": 2.1, "kinetic_energy_and_motion": "S 78%, Ni 17%"}, {"frequency_cm-1": 208, "symmetry": "E1", "allowed_in": "Raman and infrared", "gruneisen_parameter": 0.73, "slope_cm-1_per_GPa": 2.2, "kinetic_energy_and_motion": "S 74%"}, {"frequency_cm-1": 213, "symmetry": "E2", "allowed_in": "Raman", "gruneisen_parameter": 1.23, "slope_cm-1_per_GPa": 3.9, "kinetic_energy_and_motion": "S 76%, Y 20%"}, {"frequency_cm-1": 215, "symmetry": "A", "allowed_in": "Raman and infrared", "gruneisen_parameter": 1.04, "slope_cm-1_per_GPa": 3.3, "kinetic_energy_and_motion": "S 49%, Y 42%"}, {"frequency_cm-1": 217, "symmetry": "E1", "allowed_in": "Raman and infrared", "gruneisen_parameter": 1.11, "slope_cm-1_per_GPa": 3.6, "kinetic_energy_and_motion": "S 75%"}, {"frequency_cm-1": 228, "symmetry": "B", "allowed_in": "neither Raman nor infrared", "gruneisen_parameter": 1.27, "slope_cm-1_per_GPa": 4.3, "kinetic_energy_and_motion": "S 50%, Y 35%"}, {"frequency_cm-1": 234, "symmetry": "E1", "allowed_in": "Raman and infrared", "gruneisen_parameter": 1.38, "slope_cm-1_per_GPa": 4.8, "kinetic_energy_and_motion": "S 85%"}, {"frequency_cm-1": 235, "symmetry": "E2", "allowed_in": "Raman", "gruneisen_parameter": 1.34, "slope_cm-1_per_GPa": 4.7, "kinetic_energy_and_motion": "S 94%"}, {"frequency_cm-1": 241, "symmetry": "A", "allowed_in": "Raman and infrared", "gruneisen_parameter": 1.93, "slope_cm-1_per_GPa": 6.9, "kinetic_energy_and_motion": "S 74%, Y 25%"}, {"frequency_cm-1": 246, "symmetry": "B", "allowed_in": "neither Raman nor infrared", "gruneisen_parameter": 1.67, "slope_cm-1_per_GPa": 6.1, "kinetic_energy_and_motion": "S 91%"}, {"frequency_cm-1": 248, "symmetry": "E1", "allowed_in": "Raman and infrared", "gruneisen_parameter": 1.64, "slope_cm-1_per_GPa": 6.0, "kinetic_energy_and_motion": "S 94%"}, {"frequency_cm-1": 253, "symmetry": "E2", "allowed_in": "Raman", "gruneisen_parameter": 1.83, "slope_cm-1_per_GPa": 6.8, "kinetic_energy_and_motion": "S 87%"}, {"frequency_cm-1": 259, "symmetry": "B", "allowed_in": "neither Raman nor infrared", "gruneisen_parameter": 1.41, "slope_cm-1_per_GPa": 5.4, "kinetic_energy_and_motion": "S 85%"}, {"frequency_cm-1": 264, "symmetry": "E2", "allowed_in": "Raman", "gruneisen_parameter": 1.01, "slope_cm-1_per_GPa": 4.0, "kinetic_energy_and_motion": "S 92%"}, {"frequency_cm-1": 271, "symmetry": "A", "allowed_in": "Raman and infrared", "gruneisen_parameter": 0.49, "slope_cm-1_per_GPa": 2.0, "kinetic_energy_and_motion": "S 79%, Al 19%"}, {"frequency_cm-1": 276, "symmetry": "E1", "allowed_in": "Raman and infrared", "gruneisen_parameter": 1.63, "slope_cm-1_per_GPa": 6.7, "kinetic_energy_and_motion": "S 86%"}, {"frequency_cm-1": 280, "symmetry": "B", "allowed_in": "neither Raman nor infrared", "gruneisen_parameter": 0.74, "slope_cm-1_per_GPa": 3.1, "kinetic_energy_and_motion": "S 88%"}, {"frequency_cm-1": 292, "symmetry": "E2", "allowed_in": "Raman", "gruneisen_parameter": 1.38, "slope_cm-1_per_GPa": 6.0, "kinetic_energy_and_motion": "S 95%"}, {"frequency_cm-1": 295, "symmetry": "A", "allowed_in": "Raman and infrared", "gruneisen_parameter": 0.48, "slope_cm-1_per_GPa": 2.1, "kinetic_energy_and_motion": "S 91%"}, {"frequency_cm-1": 297, "symmetry": "E1", "allowed_in": "Raman and infrared", "gruneisen_parameter": 1.11, "slope_cm-1_per_GPa": 4.9, "kinetic_energy_and_motion": "S 92%"}, {"frequency_cm-1": 305, "symmetry": "B", "allowed_in": "neither Raman nor infrared", "gruneisen_parameter": 0.55, "slope_cm-1_per_GPa": 2.5, "kinetic_energy_and_motion": "S 94%"}, {"frequency_cm-1": 366, "symmetry": "A", "allowed_in": "Raman and infrared", "gruneisen_parameter": 0.76, "slope_cm-1_per_GPa": 4.1, "kinetic_energy_and_motion": "S 99%"}, {"frequency_cm-1": 370, "symmetry": "B", "allowed_in": "neither Raman nor infrared", "gruneisen_parameter": 0.77, "slope_cm-1_per_GPa": 4.2, "kinetic_energy_and_motion": "S 98%"}, {"frequency_cm-1": 446, "symmetry": "E1", "allowed_in": "Raman and infrared", "gruneisen_parameter": 0.72, "slope_cm-1_per_GPa": 4.8, "kinetic_energy_and_motion": "Al 56%, S 44%; stretches Al–S"}, {"frequency_cm-1": 461, "symmetry": "E2", "allowed_in": "Raman", "gruneisen_parameter": 0.68, "slope_cm-1_per_GPa": 4.6, "kinetic_energy_and_motion": "Al 56%, S 43%; stretches Al–S"}, {"frequency_cm-1": 482, "symmetry": "A", "allowed_in": "Raman and infrared", "gruneisen_parameter": 0.97, "slope_cm-1_per_GPa": 6.9, "kinetic_energy_and_motion": "Al 60%, S 40%; stretches Al–S"}, {"frequency_cm-1": 487, "symmetry": "B", "allowed_in": "neither Raman nor infrared", "gruneisen_parameter": 0.93, "slope_cm-1_per_GPa": 6.7, "kinetic_energy_and_motion": "Al 62%, S 38%; stretches Al–S"}], "bulk_modulus_GPa": 67, "percent_change_of_axes_for_1_percent_of_volume": {"a": 0.36, "c": 0.28}}, "ground_state": {"method": "r²SCAN", "program": "dft", "energy_above_hull_meV_per_atom": 4, "magnetic_order": "antiferromagnetic"}, "notes_on_the_results": {"notes": ["A separate calculation of its harmonic spectrum, by frozen waves, found no imaginary mode at its own wavevectors.", "The remaining notes are on the crystal's structure and ground state.", "Without a U, the gap in r²SCAN of a compound with moments on an open d shell can be several times too narrow."]}, "run_times": {"this_property": ["r²SCAN relaxation in a fixed cell, 5 runs (24 atoms, 96 k-points, spin-polarised): from 51 s (3 steps) to 86 s (5 steps) on 16 vCPUs (AMD EPYC), summing to 5.5 min.", "r²SCAN finite-difference Γ-point phonons with their ground state, 3 runs (24 atoms, 45 k-points, spin-polarised): 12 to 15 min each on 16 vCPUs (AMD EPYC), summing to 41 min.", "Together these used 12 vCPU-hours."]}}